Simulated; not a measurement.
{"formula": "BaRuCl6", "space_group": "C2/c", "property": "lattice thermal conductivity", "of": {"temperature_K": 600}, "method": {"name": "the phonons' Boltzmann equation with three-phonon, four-phonon and isotope scattering but none by spins, and wave-like tunnelling between branches, on forces from r²SCAN+rVV10", "program": "The DFT code, phono3py 4.13 and FourPhonon 1.3, with our own scripts for the force constants", "known_error": "In our tests near 300 K, some in PBEsol, crystals that were too anharmonic for this method or had imaginary modes came out at 0.3 to 4 times the measured value."}, "notes": ["The crystal is taken as perfectly ordered, and any mixing of its elements on one kind of site, as in a solid solution, would usually lower the conductivity, and greatly if their masses differ widely.", "The forces are those of the antiferromagnetic state that was calculated, at 0 K. Heat that the spins carry is left out, and so is their scattering of phonons. That scattering would lower the lattice's part, above all where the spins are disordered. In our test at 300 K, MnF₂, MnO and MnTe, and NiO and Fe₂O₃ with a U, came out at 0.7 to 1.4 times their measured conductivities, but Cr₂O₃ at 3.4 times.", "An element's sites are numbered in the order in which the structure lists them.", "Wavevectors q are in the reciprocal axes of the conventional cell.", "The remaining notes are on the crystal's structure and ground state.", "Without a U, the gap in r²SCAN+rVV10 of a compound with moments on an open d shell can be several times too narrow.", "r²SCAN+rVV10 can choose the wrong magnetic order, or give one to a crystal that really has none."], "caution": "Some of these results are doubtful; see the notes after them.", "values": {"conductivity_W_per_m_K": null}, "structure": {"cell": {"a": 9.469, "b": 8.425, "c": 10.656, "beta": 93.96}, "sites": [["Ba", "4e", 0, 0.5174, 0.25], ["Ru", "4c", 0.25, 0.25, 0], ["Cl", "8f", 0.0246, 0.1795, 0.9282], ["Cl", "8f", 0.186, 0.4802, 0.5075], ["Cl", "8f", 0.1932, 0.2096, 0.2102]], "relaxed_in": "r²SCAN+rVV10", "starting_structure": "a calculated one from the Alexandria database"}, "ground_state": {"method": "r²SCAN+rVV10", "program": "dft", "energy_above_hull_meV_per_atom": 0, "magnetic_order": "antiferromagnetic"}, "notes_on_the_results": {"notes": ["The conductivity isn't settled, since at 600 K the calculated widths of its phonons are on average 9.0% of their frequencies, and we trust this perturbation theory only up to 8%. The fitted force constants give no imaginary phonon.", "The solution itself came to 0.55 W/(m K), as a mean over directions. That and the figures below may be far off, and count as no values. In our tests, crystals that were too anharmonic mostly came out at 0.4 to 0.9 times their measured conductivities, but CuI at 4 times. The force constants were fitted to the forces in 46 randomly displaced supercells, with Born charges found by perturbation theory with PBEsol+U, on the crystal as relaxed in that, with a U of 3.5 eV on Ru.", "By direction, the solution came to 0.64 W/(m K) along a, 0.46 along b and 0.56 along c, and its principal values are 0.46, 0.55 and 0.66. The lowest lies along b.", "The heat capacity is 1.53 MJ/(m³ K). In displacements as large as classical thermal motion's, the cubic forces are 27% of the harmonic ones. The strongest bonds set that figure, which says little of a loosely held atom. Over all the modes, most of which carry little heat, the phonons' widths are on average 9.0% of their frequencies. Four-phonon collisions make 22% of the scattering of those that carry the heat.", "Half of the heat is carried by phonons below 25 cm⁻¹, and nine tenths below 57, in a spectrum that reaches 357 and whose widest gap runs from 216 to 267. Half is carried by free paths of over 10 nm, in modes that hold 0.55% of the heat capacity. Half is carried by phonons that are faster than 1.8 km/s, and half by those that live longer than 5.4 ps. These medians follow whichever modes still carry the heat, so more scattering can raise them.", "By frequency, in steps of 10 cm⁻¹ from zero, the shares of the heat are 7, 28, 26, 18, 9, 3, 2, 2 and 1%, with 5% above 90. By branch, counted from the lowest at each wavevector, the first 6 carry 28, 26, 25, 5, 5 and 1%, and the other 42 together 10%.", "These are the 8 modes with the largest shares of the heat on this mesh of 490 wavevectors, each with its number of equivalent wavevectors, its frequency, speed and lifetime, and their joint share: branch 3 at q = (0, 0, 1/5), ×2, 22 cm⁻¹, 3.4 km/s, 17 ps, 4.3%; branch 2 at q = (1/7, 1/7, 0), ×4, 13 cm⁻¹, 2.0 km/s, 19 ps, 2.4%; branch 1 at q = (1/7, 0, 0), ×2, 8 cm⁻¹, 2.3 km/s, 27 ps, 2.3%; branch 3 at q = (1/7, 0, 0), ×2, 15 cm⁻¹, 2.9 km/s, 16 ps, 2.3%; branch 3 at q = (0, 1/7, 0), ×2, 14 cm⁻¹, 2.3 km/s, 21 ps, 2.2%; branch 1 at q = (0, 1/7, 0), ×2, 9 cm⁻¹, 1.6 km/s, 39 ps, 2.0%; branch 3 at q = (0, 1/7, 1/5), ×4, 26 cm⁻¹, 2.9 km/s, 6.7 ps, 1.9%; branch 3 at q = (1/7, 1/7, 0), ×4, 24 cm⁻¹, 2.8 km/s, 7.0 ps, 1.8%. The modes nearest Γ also stand for the longer waves that the mesh misses, so their shares, and those of the lowest frequencies, depend on the mesh. The four-phonon rates are sampled at random, so the lifetime and share of a mode that is scattered mostly that way can be far off.", "It would be 23% higher without four-phonon scattering, the same with one isotope of each element, and the same by relaxation times, which treat every collision as resisting the flow. Tunnelling between modes gives 31% of it, or 0.17 W/(m K), which is left out of the shares of the heat above. Our own correction for the longest sound waves, which phono3py's mesh samples poorly, gives 11% of the conductivity. In grains of 100 nm, whose walls scatter every phonon, it is 0.49 W/(m K), or 89% as much. That includes 0.17 W/(m K) of tunnelling, which was calculated again with the walls' scattering added to the modes' widths. Of the heat in those grains, tunnelling aside, half is carried below 28 cm⁻¹ and nine tenths below 64, and the lowest three branches carry 75%. With tunnelling, the conductivity within such a grain is 0.58 W/(m K) along a, 0.41 along b and 0.48 along c. Tunnelling isn't calculated again for the mean values without four-phonon scattering and with one isotope of each element, but is held at 0.17 W/(m K).", "By the fitted force constants, the lowest optical mode at Γ is 40 cm⁻¹, with 73% of its kinetic energy on Cl (34% on Cl3 and 34% on Cl1) and 27% on Ba; and the lowest mode of the waves that double the cell, at q = (0, 0, 1/2), is 20 cm⁻¹, with 47% of its kinetic energy on Cl (17% on Cl1 and 17% on Cl3), 36% on Ba and 17% on Ru. Under 40 cm⁻¹ the fit can be off by tens of cm⁻¹, and can hide a weak instability. A mode can be low because its atoms are heavy, so these shares needn't show which atom is held most loosely.", "At 600 K its phonons are strongly damped. Heat then also shifts their frequencies, which is left out, and can change the value by a third or more.", "A separate calculation of its harmonic spectrum, by frozen waves, found no imaginary mode at its own wavevectors.", "The remaining notes are on the crystal's structure and ground state.", "The ground state leaves out spin–orbit coupling, which is strong on Ru, and can change or remove the moments, and with them the order and any gap."]}, "run_times": {"this_property": ["Drawing of randomly displaced supercells: 2 s on 4 vCPUs (AMD EPYC).", "r²SCAN+rVV10 single point, 50 runs (spin-polarised): from 67 s (96 atoms, 4 k-points) to 11 min (160 atoms, 2×2×2 k-mesh) on 16 vCPUs, summing to 2.9 h.", "PBEsol+U single point, 2 runs (32 atoms, 12 k-points, spin-polarised): 28 to 45 s each on 4 vCPUs (Intel Xeon).", "PBEsol+U single point (32 atoms, 54 k-points, spin-polarised): 29 s on 16 vCPUs (Intel Xeon).", "PBEsol+U search for the lowest filling of the orbitals (32 atoms, 6 k-points, spin-polarised, light settings): 4.8 min on 4 vCPUs (Intel Xeon).", "PBEsol+U relaxation (32 atoms, 12 k-points, spin-polarised, 7 steps): 37 s on 16 vCPUs (Intel Xeon).", "PBEsol+U single point with band energies, 2 runs (32 atoms, 54 k-points, spin-polarised): 39 s (bands at 5 k-points) and 2.4 min (bands at 58 k-points) on 16 vCPUs (Intel Xeon).", "PBEsol+U DFPT permittivity and Born charges with their ground state (32 atoms, 36 k-points, further k-points of its own for the field's response, spin-polarised): 4.2 min on 16 vCPUs (Intel Xeon).", "phono3py and FourPhonon, phonon Boltzmann transport with three-phonon scattering and randomly sampled four-phonon processes, after a fit of force constants to given forces (16 atoms, 490 three-phonon q-points): 6.8 min on 16 vCPUs (AMD EPYC).", "Together these used 51 vCPU-hours."]}}